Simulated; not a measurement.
{"formula": "Zr6RhIn2", "space_group": "P-62m", "property": "plasma frequency and Fermi velocity", "method": {"name": "r²SCAN", "program": "The DFT code and BoltzTraP2 26.3.1", "known_error": "In our tests on 28 metals, its plasma frequencies missed the measured ones by 13% in the median and were mostly too high, most of all in the magnets Fe and FeSn, at 1.7 and 2.6 times the measured."}, "notes": ["BoltzTraP2 interpolated the bands from 100 irreducible k-points. The sums over the Fermi surface are at 300 K, without spin–orbit coupling. The plasma frequency is Drude's, unscreened. All electrons are taken to have one mean free path λ, which isn't calculated. Correlations that make electrons heavier are left out.", "These are the figures of the magnetic order that is given, and can change much with that order."], "caution": "The crystal's structure or ground state is in some doubt; see the notes after the results.", "values": {"plasma_frequency_eV": 3.27, "rms_fermi_velocity_1e5_m_per_s": 2.92, "resistivity_times_mean_free_path_1e-16_ohm_m2": 15.9, "lowest_plasma_frequency_eV": 1.88, "highest_plasma_frequency_eV": 4.99, "resistivity_times_mean_free_path_along_best_axis_1e-16_ohm_m2": 8.01, "resistivity_times_mean_free_path_along_worst_axis_1e-16_ohm_m2": 31.1, "spin_polarisation_of_current_percent": 21}, "structure": {"cell": {"a": 8.182, "c": 3.419}, "sites": [["Zr", "3f", 0.3954, 0, 0], ["Zr", "3g", 0.7484, 0, 0.5], ["Rh", "1a", 0, 0, 0], ["In", "2d", "1/3", "2/3", 0.5]], "relaxed_in": "r²SCAN", "starting_structure": "a calculated one from the Alexandria database"}, "ground_state": {"method": "r²SCAN", "program": "dft", "energy_above_hull_meV_per_atom": 19, "magnetic_order": "ferromagnetic", "kind_of_order_is_decided_in_this_method": false}, "notes_on_the_results": {"notes": ["The plasma frequency is 1.88 eV in the ab plane and 4.99 along c, with a root mean square of 3.27.", "The resistivity times λ is 31.1 × 10⁻¹⁶ Ω m² in the ab plane and 8.01 along c, with a harmonic mean of 15.9.", "The mean plasma frequency is 2.54 eV for the majority spin and 2.06 eV for the minority spin, which add in squares. In these sums the two spins have 0.43 and 0.63 states per eV and atom, with root-mean-square velocities of 3.56 and 2.38 × 10⁵ m/s. With one relaxation time, the current's spin polarisation is 21%, in favour of the majority spin.", "The remaining notes are on the crystal's structure and ground state.", "The magnetic order is undecided, since the lowest states are too close to rank with confidence. DFT often gives a metal weak moments that the real one lacks, so this one's may not be real."]}, "run_times": {"this_property": ["r²SCAN single point with band energies, 3 runs (9 atoms, 540 k-points, spin-polarised): from 22 s (bands at 56 k-points) to 50 s (bands at 320 k-points) on 16 vCPUs (AMD EPYC), summing to 99 s.", "BoltzTraP2, band interpolation and Boltzmann transport, 2 runs (9 atoms, 19 bands): 6 s (100 irreducible k-points) and 7 s (56 irreducible k-points) on 4 vCPUs (AMD EPYC).", "Together these used 27 vCPU-minutes."]}}